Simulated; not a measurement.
{"formula": "La3Pt8Ge3", "space_group": "C2/m", "property": "orbital make-up of the electronic states", "method": {"name": "r²SCAN, with Löwdin's projections of the states", "program": "our DFT code", "known_error": "In our tests on 61 crystals, our DFT code and VASP agreed within 0.05 eV on a centre and 1 point on a share nine times in ten, but another choice of orbitals often changes a share by 10 to 60% of itself, and typically moves a centre by 0.1 eV, or by 0.3 for an early metal's d and 0.7 for a metal's p."}, "notes": ["Our DFT code projects the states on free atoms' orbitals, made orthogonal by Löwdin's method, and our own script averages over energy, so counts and shares are approximate.", "A shell's centre is the mean energy of the middle 80% of its filled states, over all its element's atoms, and its marks are the means around their 10% and 90% points. Its count includes its share of the bonds, so a formally empty shell has one too.", "Energies are from the Fermi level, and states are counted down to −12 eV, or −17 for La 5d, Ge 4s and Ge 4p. A shell may have gaps between its marks, so its centre is a mean and needn't be a level. Weight in a distant band can pull a mark far out, and the centre too.", "Densities of states are of both spins, and are converged to about 5%, except beside narrow peaks and in dips. Those at the Fermi level are averaged over about 0.1 eV, so beside a steep edge they take in its tail.", "The rest of the states lies in shells that aren't named, such as most elements' outer s, or in no orbital, as between the atoms. Most metals' empty p shells aren't projected on, so their neighbours' counts and shares take in part of that weight.", "The d shell of La is wide enough to take in part of the neighbours' states, so its weight in the filled states and at the Fermi level can be too high.", "The f shell of La is empty in the free atom, so its count is mixed in from other states, and its weight in the filled states and at the Fermi level depends much on the projection.", "These states are calculated without spin–orbit coupling, which would split Pt 5d."], "structure": {"cell": {"a": 16.408, "b": 4.367, "c": 8.976, "beta": 121.82}, "sites": [["La", "2a", 0, 0, 0], ["La", "4i", 0.2928, 0, 0.3336], ["Pt", "4i", 0.1082, 0, 0.3842], ["Pt", "4i", 0.1376, 0, 0.8425], ["Pt", "4i", 0.3562, 0, 0.7555], ["Pt", "4i", 0.4909, 0, 0.3107], ["Ge", "2c", 0, 0, 0.5], ["Ge", "4i", 0.3265, 0, 0.9963]], "relaxed_in": "r²SCAN", "starting_structure": "a calculated one from the Alexandria database"}, "values": {"filled_shells": {"La 5d": {"electrons_per_atom": 2.1, "centre_eV": -3.27, "lower_mark_eV": -6.8, "upper_mark_eV": -0.5}, "La 4f": {"electrons_per_atom": 0.2, "centre_eV": -2.49, "lower_mark_eV": -4.9, "upper_mark_eV": -0.4}, "Pt 5d": {"electrons_per_atom": 9.0, "centre_eV": -3.48, "lower_mark_eV": -5.4, "upper_mark_eV": -1.7}, "Ge 4s": {"electrons_per_atom": 1.4, "centre_eV": -9.42, "lower_mark_eV": -10.9, "upper_mark_eV": -2.8}, "Ge 4p": {"electrons_per_atom": 2.8, "centre_eV": -4.19, "lower_mark_eV": -6.7, "upper_mark_eV": -0.8}}, "states_at_the_fermi_level_per_eV_per_atom": 0.4, "mean_states_per_eV_per_atom_in_ranges_from_the_fermi_level": {"−1.5 to 0 eV": 0.46, "−0.3 to 0 eV": 0.47, "0 to 0.3 eV": 0.43, "0 to 1.5 eV": 0.46}, "shares_at_the_fermi_level_percent": {"Pt 5d": 33, "La 5d": 22, "Ge 4p": 21, "La 4f": 3, "Ge 4s": 3, "the rest": 17}, "states_at_the_fermi_level_per_eV_per_atom_of_its_element": {"La 5d": 0.41, "La 4f": 0.061, "Pt 5d": 0.23, "Ge 4s": 0.056, "Ge 4p": 0.39}}, "ground_state": {"method": "r²SCAN", "program": "our DFT code", "energy_above_hull_meV_per_atom": 44, "magnetic_order": "none"}, "notes_on_the_results": {"notes": ["Within 1.5 eV of the Fermi level the density of states, per eV and atom and averaged over about 0.1 eV, is highest (0.69) at the lower end of that range. Within 1.5 eV of the Fermi level it is lowest (0.30) at −0.65 eV."]}, "run_times": {"this_property": ["Our DFT code, r²SCAN single point with density of states (14 atoms, 9×9×9 k-mesh, 17×17×17 k-mesh for the density of states): 5.5 min on 16 vCPUs (Intel Xeon)."]}}